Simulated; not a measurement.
{"formula": "Cu2CdGeSe2S2", "space_group": "C2", "property": "point defect", "of": {"defect": "Cd vacancy"}, "method": {"name": "HSE06 supercell at one k-point, with the atoms held where r²SCAN left them after a search in PBEsol, and corrected for its size", "program": "VASP 6.6.1, with our DFT code for the band gap and the permittivities, our DFT code for the step to the valence-band top, and pydefect 0.10.1 for the correction", "known_error": "This sort of defect wasn't checked systematically, but donors' levels deeper than 0.1 eV were 0.3 eV from measured ones on average, and anion vacancies' 0.5 eV. Any check of this hybrid's levels against measurement, here or in the notes, used r²SCAN's step from the supercell's highest filled level to the valence-band top. None was repeated with the hybrid's own step, which is used here. That step is calculated in our DFT code, and is taken to be the same in VASP."}, "notes": ["Charges from +2 to −2 were calculated, in a supercell of 48 atoms whose images lie 10.4 Å apart. There, at one mean-value k-point, away from Γ, VASP relaxed 20 defect structures with PBEsol, and then, with r²SCAN, the best at each charge that the defect held. A relaxation stops, often at its first step in the second functional, once it is predicted to gain under 4 meV more in the first or 8 meV in the second, and that gain is counted. One that runs out of steps may have up to 50 meV left. The size correction (after Kumagai and Oba) uses a static permittivity of 11.2 to 11.5 by axis, from our DFT code's perturbation theory with r²SCAN. That functional gives this crystal a direct gap of only 0.44 eV, so the permittivity is a rough one, from a coarse k-mesh that avoids the points of high symmetry.", "At a charge of 0 or above, the vacancy's holes can bond the anions around it in many ways. So further starting structures brought those anions together, or moved one towards the empty site. The most promising new structures, if any, were also relaxed in r²SCAN, and count where it finds them clearly lower. A still lower one isn't ruled out.", "The remaining notes are on the crystal's structure and ground state.", "r²SCAN puts Cu's and Ag's filled d levels too high, so such a compound's gap is typically 0.6 to 1.1 eV too narrow, and can close."], "caution": "Some of these results are doubtful; see the notes after them.", "values": {"host_band_gap_eV": 1.2, "stable_charges": [0, -1, -2], "further_charges_may_be_stable": true, "transition_levels": [{"charges": "0/-1", "above_valence_band_eV": null, "below_conduction_band_eV": null}, {"charges": "-1/-2", "above_valence_band_eV": null, "below_conduction_band_eV": null}]}, "structure": {"cell": {"a": 12.092, "b": 5.626, "c": 5.64, "beta": 117.02}, "sites": [["Cu", "4c", 0.2505, 0, 0.2798], ["Cd", "2a", 0, 0.4955, 0], ["Ge", "2b", 0, 0.015, 0.5], ["Se", "4c", 0.1381, 0.7775, 0.8663], ["S", "4c", 0.1313, 0.2344, 0.4021]], "relaxed_in": "r²SCAN", "starting_structure": "a calculated one from the Open Quantum Materials Database"}, "ground_state": {"method": "r²SCAN", "program": "our DFT code", "energy_above_hull_meV_per_atom": 12, "magnetic_order": "none"}, "notes_on_the_results": {"notes": ["VASP then ran HSE06 on three of the defect's structures and on the perfect cell, with the atoms held. Those are the states that were stable in r²SCAN or might become so, and the hybrid hasn't tested any other charge. The valence-band top is the perfect cell's highest level, moved by HSE06's own step from its k-point to the true top, and the gap of 1.2 eV is HSE06's by our DFT code. The step from the perfect cell's highest filled level to the valence-band top is 0.22 eV, by two HSE06 runs in our DFT code on r²SCAN's structures: the perfect supercell at its one k-point, and the crystal's own cell on a k-mesh. Having only one k-point shifts that level, usually downwards through the exact exchange, and counting the step from it cancels that error.", "A carrier is widely spread in the hybrid. In so small a cell its exchange with itself and the size correction then make its level too deep, so that isn't settled. In our tests such acceptors came out 0.15 to 0.35 eV deeper than measured.", "As the Fermi level rises through the gap, the defect's charge goes from 0 to −1, then −2. (0/−1) isn't settled: at a charge of 0, a further hole may well be held like the one before it, but this method can't show by how much. (−1/−2) isn't settled, and came out 0.44 eV above the valence-band top and 0.76 eV below the conduction-band bottom. It isn't known whether the defect can turn positive.", "Counting from the valence-band top, the study from r²SCAN's energies, in the same gap, has (0/−1) shallow, about 0.052 eV from the valence-band top by a hydrogen-like model; (−1/−2) shallow, about 0.21 eV from the valence-band top by a hydrogen-like model.", "At a charge of −2, its 2 nearest S (at first 2.56 Å away) move about 0.15 Å inwards, and its 2 nearest Se (at first 2.65 Å away) move about 0.25 Å inwards. At a charge of −1, with one unpaired electron and 46% of the atoms' spin on two Se and five Cu, its 2 nearest S (at first 2.56 Å away) move about 0.15 Å inwards, and its 2 nearest Se (at first 2.65 Å away) move about 0.25 Å inwards.", "At a charge of −1 a carrier has a wide orbital, which in so small a cell gains up to 0.13 eV too much by exchange with itself, so it may be bound that much less.", "These further numbers aren't settled. By HSE06's own states, at 0, −1 and −2, (0/−1) lies 0.69 eV inside the valence band. The energy of so spread a hole depends on the cell. At its one k-point, the perfect crystal's highest filled level lies 0.22 eV below the valence-band top, and the hole gains up to 0.13 eV by exchange with itself."]}, "run_times": {"this_property": ["Our DFT code, r²SCAN single point (8 atoms, 60 k-points): 11 s on 4 vCPUs (Intel Xeon 6975P-C).", "Our DFT code, HSE06 single point with band energies (8 atoms, 5×5×5 k-mesh, bands at 2 k-points): 2.0 min on 16 vCPUs (AMD EPYC).", "Our DFT code, r²SCAN single point with band energies (8 atoms, 5×5×5 k-mesh, bands at 4 k-points): 14 s on 4 vCPUs (AMD EPYC).", "Our DFT code, r²SCAN DFPT permittivity and Born charges with their ground state (8 atoms, 48 k-points): 1.8 min on 16 vCPUs (AMD EPYC).", "Our DFT code, r²SCAN DFPT Γ-point phonons with their ground state (8 atoms, 48 k-points): 12 min on 16 vCPUs (AMD EPYC).", "pydefect, finite-size charge corrections, 17 runs: 2 to 3 s each on 4 vCPUs, summing to 39 s.", "Our DFT code, HSE06 single point of the perfect supercell for the step to the valence-band top (48 atoms, 1 k-point): 12 s on 16 vCPUs (Intel Xeon).", "Our DFT code, HSE06 single point with band edges for the step to the valence-band top (8 atoms, 125 k-points): 17 s on 16 vCPUs (Intel Xeon).", "Its runs, timed or not, include those on the perfect crystal, and the semilocal search for the defect's structures."]}}